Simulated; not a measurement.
{"formula": "La2CuSnO6", "space_group": "P2_1/m", "property": "magnetic ordering temperature, exchange couplings and magnons", "method": {"name": "r²SCAN linear response, with a classical Monte Carlo", "program": "The DFT code and UppASD 6.0.2", "known_error": "On insulators it came within a fifth of the measured ordering temperature for 10 of 16 in our first test, but within a quarter for only 3 of 11 in a second, where it gave 0.5 to 5 times the measured one."}, "notes": ["These values belong to the calculated collinear order, which may well not be the real one, and another order would have others.", "The spins are turned slightly, with all the electrons free to relax, and the energy is mapped on E = −Σ J e·e over pairs of unit vectors, so a positive J favours parallel spins.", "The response is on a k-mesh of 54 points, with 412 empty bands and a smearing of 0.05 eV.", "The response leaves out the U with which the crystal was relaxed.", "The Curie–Weiss temperature is much rougher than an ordering temperature, and can have the wrong sign where couplings compete.", "A coupling's neighbours are the number of such pairs that an atom of its first site has, on average.", "With the same couplings, quantum spins S would have mean-field and Curie–Weiss temperatures (S + 1)/S times as large as these classical ones.", "On Cu, r²SCAN's magnons are probably too high, as Sr₂CuO₂Cl₂'s are by over half.", "An element's sites are numbered as they come in the structure.", "The values leave out spin–orbit coupling.", "The remaining notes are on the crystal's structure and ground state.", "In our tests on ten oxides and oxychlorides of divalent Cu, the gap in r²SCAN with a U missed measured ones by 0.4 eV on average, and was from 1.0 too narrow to 0.4 too wide.", "r²SCAN+U can choose the wrong magnetic order, or give one to a crystal that really has none."], "caution": "Some of these results are doubtful; see the notes after them.", "values": {"neel_temperature_K": 195, "mean_field_temperature_K": 376, "curie_weiss_temperature_K": -190, "model_keeps_the_order": true, "magnon_bandwidth_meV": 337, "fastest_magnon_speed_km_per_s": 130, "mean_spins_with_what_they_induce_μB": {"Cu1": 0.71, "Cu2": 0.71}, "chief_couplings": [{"pair": "Cu1–Cu1", "distance_Å": 3.91, "neighbours": 2, "spins": "opposed", "J_meV": -18.3}, {"pair": "Cu1–Cu2", "distance_Å": 3.9, "neighbours": 2, "spins": "opposed", "J_meV": -15.3}, {"pair": "Cu1–Cu2", "distance_Å": 5.52, "neighbours": 4, "spins": "parallel", "J_meV": 5.8}, {"pair": "Cu1–Cu2", "distance_Å": 8.73, "neighbours": 4, "spins": "opposed", "J_meV": -0.7}, {"pair": "Cu2–Cu2", "distance_Å": 3.91, "neighbours": 2, "spins": "opposed", "J_meV": -19.8}]}, "structure": {"cell": {"a": 7.809, "b": 7.81, "c": 8.574, "beta": 91.26}, "sites": [["La", "2e", 0.2112, 0.25, 0.2435], ["La", "2e", 0.2296, 0.25, 0.804], ["La", "2e", 0.7197, 0.25, 0.7883], ["La", "2e", 0.7217, 0.25, 0.2283], ["Cu", "2a", 0, 0, 0], ["Cu", "2b", 0.5, 0, 0], ["Sn", "2c", 0, 0, 0.5], ["Sn", "2d", 0.5, 0, 0.5], ["O", "2e", 0.0742, 0.25, 0.5426], ["O", "2e", 0.4764, 0.25, 0.4172], ["O", "2e", 0.532, 0.25, 0.0111], ["O", "2e", 0.9657, 0.25, 0.9709], ["O", "4f", 0.0502, 0.5525, 0.729], ["O", "4f", 0.2487, 0.5432, 0.4267], ["O", "4f", 0.2505, 0.0348, 0.0384], ["O", "4f", 0.4417, 0.0512, 0.7256]], "relaxed_in": "r²SCAN+U (U = 3 eV on Cu)", "starting_structure": "a calculated one from the Materials Project"}, "ground_state": {"method": "r²SCAN+U", "program": "dft", "energy_above_hull_meV_per_atom": 15, "magnetic_order": "antiferromagnetic"}, "notes_on_the_results": {"notes": ["In this calculation it is an insulator.", "All of one atom's couplings add up to: Cu1 +95.4, Cu2 +99.1 meV. In such a sum each counts as positive where it favours this order. The model fades them out between 7 and 14 Å, and each sum is of the faded ones, though the chief couplings are given whole. In the model, parallel spins lie 73 meV per spin above this order, with the structure held.", "This order isn't quite stable in the model, but cooling it in UppASD finds nothing that is lower by a thousandth of its energy.", "In one direction its order has next to no stiffness, since its layers or chains are hardly coupled or since couplings cancel, and a lone layer or chain of such spins never quite orders. So the Monte Carlo's figure is only an estimate: the temperature at which the order spreads across the finite sample that was simulated, or across one of its layers. Whether and where the real crystal orders would depend on its anisotropy and on quantum fluctuations, which are left out.", "The magnons are from linear spin-wave theory without anisotropy. The long waves' speed in the slowest direction couldn't be settled."]}, "run_times": {"this_property": ["r²SCAN single point (40 atoms, 36 k-points, spin-polarised, light settings): 46 s on 16 vCPUs (AMD EPYC).", "r²SCAN single point with exchange couplings (40 atoms, 54 k-points, spin-polarised): 13 min on 32 vCPUs (AMD EPYC).", "UppASD, classical Heisenberg Monte Carlo temperature scan with the model's ground state and spin waves (4 spins and 164 couplings per cell, supercells of some thousands of spins): 60 s on 16 vCPUs (AMD EPYC).", "Together these used 7.3 vCPU-hours."]}}